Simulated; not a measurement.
{"film": "amorphous In–Ga–Zn oxide (In:Ga:Zn = 2:1:3)", "defect": "one added H", "series": "Added H atoms in amorphous In–Ga–Zn oxide (In:Ga:Zn = 2:1:3), from site to site", "method": "Plane-wave PAW DFT in our DFT code, at the one k-point (¼, ¼, ¼) and at the film's own fixed lattice. r²SCAN found the structures, with the middle of a smooth cutoff at 330 eV in the searches and then at 540 eV. HSE06, DD-PBE0 and HISS are single points at those structures, at 510 eV. DD-PBE0 has 1/ε∞ = 0.26 of exact exchange, by the film's calculated ε∞, and HISS is a double range-separated hybrid. An even number of electrons was relaxed without spin, and then tested for a lower magnetic state in r²SCAN, but in the hybrids only at saddles with a narrow gap. \"HSE06, relaxed\" is no single point, but has each structure converged again in HSE06. At each charge DFT relaxed starting structures about the site, and for a full shell that stayed there a learned potential proposed more. The lowest form at the site was taken, which needn't be the lowest in the cell. Where hops were searched, it then settled, step by step, into any lower minimum that it reaches with its electrons kept, either over less than 0.2 eV or, if that minimum is no hop away, by a way no higher than its lowest hop. Values are for the settled form unless they say otherwise. H was searched throughout one sphere, of radius 3.5 Å about an O, so its forms lie at different places. At +1 it's a hydroxyl. At −1 it was searched as H⁻ on metal, and separately as a hydroxyl beside two electrons that metals trap within 4.2 Å of the H, and a level takes the lower of those in each method unless it says otherwise. That second search mostly began by drawing two metals together as the O between them made way. It had no learned potential, hops or settling, so how fast its form arises is unknown, and charge 0 wasn't started from it. A hop moves an O or H by over 1.5 Å to another site, or changes what an H is bonded to. It keeps any trapped electrons at every minimum and saddle on its way, and in r²SCAN has a barrier back of at least 0.15 eV. Its barrier is r²SCAN's highest saddle over the start, with no zero-point energy or correction for images. Where it has several, those within 0.1 eV of that one were tested too, and some lower ones, as where its prefactor is large. Its rate adds the waiting time over any of them that lengthens the wait by a quarter or more in some method. An untested one may still be the slowest. A rate is along that one way, and counts no time in any minimum but the start. A hop's end may fall further. A single hop may be undone, so these aren't the activation energies of diffusion. Climbing-image nudged elastic bands (NEBs) ran towards the likeliest neighbouring minima. A saddle was sought at each hump, and any that converged was relaxed down both sides, until saddles, or NEBs with no hump, joined the two ends, or a few rounds had run. The lowest hops found are given, with each sort of end in turn. Rates are from harmonic transition-state theory with quantum modes and no thermal expansion, times Skodje and Truhlar's tunnelling factor for a parabolic barrier. A prefactor is one saddle's rate divided by exp(−barrier/kT), so it includes the zero-point energy, which the barrier leaves out. Every method's rate has r²SCAN's prefactor, in which any other mode within 15 cm⁻¹ of zero counts as 15. The modes are the whole cell's, at the lower cutoff. Structures and charges are r²SCAN's. In, Ga and Zn count as bonded to O within 2.65, 2.35 and 2.5 Å, and to H within 2.45, 2.2 and 2.25. A bond to O is broken or made if it passes that by 0.15 Å on both sides. Coordinates are in Å from the O, the vacant site, the H or the middle of two H.", "film's_making": "The film is modelled by 7 cubic, periodic and stoichiometric cells of 162 atoms, with no surface and no hydrogen of their own. A learned potential cooled each from a melt, at 10 K/ps from 1,900 to 700 K, at no pressure. 3 more of this film's cells were dropped for beginning to crystallise. r²SCAN relaxed the cells to zero pressure, though a cube keeps a shear stress of about 1 GPa, and aged them: it put a vacancy (neutral, and +2) or a proton at each O, or a hydride beside each metal atom, relaxed, undid that and relaxed again, and kept any form that was over 0.04 eV lower with no O–O or metal–metal bond. A wider search can still find lower ones. A sputtered or ALD film isn't made so, and its structure may differ.", "known_errors": "At 34 sites r²SCAN's search was repeated with twice the effort and another seed. Of their 50 lowest barriers, 37 stayed within 0.05 eV. The rest moved by a median of 24%, and three several-fold, mostly as the defect began in another form. At the full cutoff and with opposite finite differences, 12 hops' r²SCAN prefactors moved by 0.08 of a decade (root mean square; 20%), but the harmonic approximation itself wasn't tested. Converged again in cells eight times as large, in r²SCAN at the lower cutoff, 61 barriers moved by 0.10 eV (root mean square; 12% of their mean), and most where the defect rearranges the film widely. Nine more had saddles whose filled level lay over r²SCAN's conduction edge or within 0.3 eV of it, and at least four of those ionised. Even with their electrons kept at the defect, the nine fell by 25% on average (17% in HSE06 at those structures), and two by over 75%. At the same structures, 31 r²SCAN barriers differed in VASP by 0.05 eV (root mean square; 6%). Against the RPA at the same structures, 36 barriers of defects with H were on average 12% lower in r²SCAN, and 7 to 8% in HSE06 and DD-PBE0, while HISS's scattered by 12%. For 24 of bare vacancies, the root mean square difference was 5% in HSE06 and DD-PBE0, 10% in r²SCAN and 14% in HISS. ", "lab_check": "We found no measurement of single hops in a film, or of H⁻'s, so only H⁺'s long-range diffusion was tested. For H⁺ in crystalline In₂O₃, HSE06's diffusivity at 450 °C was 6 times the measured one, within our bar of 30 times, but its activation energy was 44% (0.21 eV) too high, which misses our bar of 25%. In amorphous InGaZnO₄, HSE06's diffusivity (a geometric mean of eight cells) was off from four measured ones by a factor of 12 (from the logarithms' root mean square), within the bar of 30, being about 12 times too low at 100 °C and 19 times too high at 400. Its activation energy was 54% (0.44 eV) over the slope through those four, which misses the bar of 25%, and the other methods' were 46 to 68% over. The search was widened after the first comparison, in which HSE06 had a factor of 14 and 61%. The four are from one study, by way of a later paper's figure, of films rich in H whose ratio we took to be 1:1:1, and don't lie on one line: deuterium's slope up to 200 °C is 0.89 eV, and H's from 300 °C is 1.29. In crystalline ZnO, where we set no bar as measured slopes disagree, HSE06's diffusivity at 300 °C was about 85 times two measured ones, which traps may lower. Models of films' anneals and transistors' drift that were built on like calculations have missed their tests against measurements.", "cell": {"atoms": "In24 Ga12 Zn36 O90", "side_Å": 12.69, "film's_density_g/cm³": 6.06}, "site": "cell 3, site 151, an O that was chosen at random, apart from its cell's others", "charges": [{"charge": "+1", "start": {"hydrogen_is": "a hydroxyl", "hydrogen": [{"nearest_O_Å": 0.987, "next_O_Å": 1.84, "between_those_O_Å": 2.82, "nearest_O's_metals": "Ga at 2.02 Å (6 O), Zn at 2.08 Å (4 O)", "Bader_charge_e": 0.59}]}, "search": "18 relaxations at neighbouring places, 26 NEBs and 31 saddles", "hops": [{"hop": "the proton moves to another O", "saddles_on_the_way": 2, "at_the_highest": "H turns on its O", "H_moves_Å": [2.95], "film's_change": {"furthest_move": "Ga by 0.50 Å", "bonds_broken": "2 Ga–O", "bonds_made": "1 Zn–O"}, "saddle": {"its_unstable_mode_moves_most": "H", "hydrogen": [{"nearest_O_Å": 0.961, "next_O_Å": 1.88, "between_those_O_Å": 2.68, "nearest_O's_metals": "Ga at 1.95 Å (6 O), Zn at 1.96 Å (4 O)", "Bader_charge_e": 0.57}], "atoms_within_3.5_Å_of_the_moving_H_xyz": "H 0.00 0.00 0.00; O 0.75 0.54 0.26; O -0.62 -0.97 -1.48; Ga 0.17 -2.17 -0.38; Zn -2.14 0.09 -1.03; Zn 0.41 2.46 0.07; Ga 1.64 0.57 1.99; O -0.75 -2.32 1.19; O 1.96 -2.24 -0.32; O -2.87 0.70 0.66; O -0.04 0.42 3.06; In 0.40 -0.34 -3.20; O 1.69 2.44 1.55; O 1.88 -1.34 2.43; O 2.33 0.11 -2.51; O -2.10 1.65 -2.18", "imaginary_wavenumber_cm⁻¹": 366}, "end": {"hydrogen_is": "a hydroxyl", "hydrogen": [{"nearest_O_Å": 1.006, "next_O_Å": 1.61, "between_those_O_Å": 2.58, "nearest_O's_metals": "Zn at 2.06 Å (4 O), In at 2.19 Å (6 O), Zn at 2.32 Å (4 O)", "Bader_charge_e": 0.61}]}, "end_over_the_start_eV": {"r²SCAN": 0.3, "HSE06": 0.31, "DD-PBE0": 0.32, "HISS": 0.34, "HSE06, relaxed": 0.31}, "barrier_eV": {"r²SCAN": 0.46, "HSE06": 0.42, "DD-PBE0": 0.41, "HISS": 0.34, "HSE06, relaxed": 0.42}, "barrier's_range_across_methods": {"eV": 0.13, "percent_of_their_mean": 31}, "zero-point_change_eV": 0.0, "other_saddles_that_slow_it": [{"over_r²SCAN's_highest_eV": {"r²SCAN": -0.03, "HSE06": 0.04, "DD-PBE0": 0.05, "HISS": 0.2}, "imaginary_wavenumber_cm⁻¹": 744, "zero-point_change_eV": -0.13, "prefactor_THz": {"100 °C": 240.0, "250 °C": 90.0, "400 °C": 53.0}}], "rates": {"100 °C": {"prefactor_THz": 6.2, "log10_of_the_rate_per_second": {"r²SCAN": 6.6, "HSE06": 7.1, "DD-PBE0": 7.1, "HISS": 7.1, "HSE06, relaxed": 7.1}, "range_in_decades": 0.6, "H's_rate_over_D's": 1.5}, "250 °C": {"prefactor_THz": 6.5, "log10_of_the_rate_per_second": {"r²SCAN": 8.4, "HSE06": 8.7, "DD-PBE0": 8.7, "HISS": 8.7, "HSE06, relaxed": 8.7}, "range_in_decades": 0.4, "H's_rate_over_D's": 1.4}, "400 °C": {"prefactor_THz": 6.9, "log10_of_the_rate_per_second": {"r²SCAN": 9.4, "HSE06": 9.6, "DD-PBE0": 9.6, "HISS": 9.6, "HSE06, relaxed": 9.6}, "range_in_decades": 0.3, "H's_rate_over_D's": 1.3}}, "notes": ["Its rates, and H's over D's (in r²SCAN), count the other saddle given too, while the barrier and the prefactor beside them are those of r²SCAN's highest alone. A height over it is from single points at both saddles, as the search left them, with spin tested only at a narrow gap. Relaxed HSE06 takes HSE06's."]}, {"hop": "the proton moves to another O", "saddles_on_the_way": 1, "H_moves_Å": [1.84], "film's_change": {"furthest_move": "Ga by 0.52 Å", "move_over_0.5_Å": "1 Ga", "bonds_broken": "1 Ga–O", "bonds_made": "1 Zn–O"}, "saddle": {"its_unstable_mode_moves_most": "H", "hydrogen": [{"nearest_O_Å": 1.211, "next_O_Å": 1.28, "between_those_O_Å": 2.48, "nearest_O's_metals": "In at 2.14 Å (6 O), In at 2.29 Å (6 O), In at 2.38 Å (5 O)", "Bader_charge_e": 0.59}], "atoms_within_3.5_Å_of_the_moving_H_xyz": "H 0.00 0.00 0.00; O 1.19 0.11 0.20; O -1.28 -0.09 0.01; Ga -0.91 0.23 1.89; In 1.24 -1.37 -1.55; O -0.68 2.03 1.28; In 1.39 2.23 0.44; Zn -1.88 1.89 -0.27; O -0.34 -2.63 -0.63; Ga -2.00 -1.90 -0.45; O -0.45 -1.71 2.20; O 0.05 -0.28 -2.85; Ga 0.43 -2.96 1.05; O 2.05 -2.51 0.20; In 3.05 -0.93 1.26; O 1.87 2.18 -1.90; O -1.18 2.50 -2.06; Zn 0.39 1.60 -3.08", "imaginary_wavenumber_cm⁻¹": 1069}, "end": {"hydrogen_is": "a hydroxyl", "hydrogen": [{"nearest_O_Å": 0.984, "next_O_Å": 1.98, "between_those_O_Å": 2.95, "nearest_O's_metals": "In at 2.15 Å (6 O), In at 2.31 Å (5 O), In at 2.47 Å (6 O)", "Bader_charge_e": 0.57}]}, "end_over_the_start_eV": {"r²SCAN": 0.84, "HSE06": 0.83, "DD-PBE0": 0.83, "HISS": 0.82, "HSE06, relaxed": 0.83}, "barrier_eV": {"r²SCAN": 1.04, "HSE06": 1.09, "DD-PBE0": 1.1, "HISS": 1.19, "HSE06, relaxed": 1.09}, "barrier's_range_across_methods": {"eV": 0.15, "percent_of_their_mean": 14}, "zero-point_change_eV": -0.14, "rates": {"100 °C": {"prefactor_THz": 2100.0, "log10_of_the_rate_per_second": {"r²SCAN": 1.3, "HSE06": 0.7, "DD-PBE0": 0.5, "HISS": -0.7, "HSE06, relaxed": 0.6}, "range_in_decades": 2.0, "H's_rate_over_D's": 3.8}, "250 °C": {"prefactor_THz": 630.0, "log10_of_the_rate_per_second": {"r²SCAN": 4.8, "HSE06": 4.3, "DD-PBE0": 4.2, "HISS": 3.3, "HSE06, relaxed": 4.3}, "range_in_decades": 1.5, "H's_rate_over_D's": 2.7}, "400 °C": {"prefactor_THz": 340.0, "log10_of_the_rate_per_second": {"r²SCAN": 6.8, "HSE06": 6.4, "DD-PBE0": 6.3, "HISS": 5.6, "HSE06, relaxed": 6.4}, "range_in_decades": 1.1, "H's_rate_over_D's": 2.2}}}, {"hop": "the proton moves to another O", "saddles_on_the_way": 2, "H_moves_Å": [3.74], "film's_change": {"furthest_move": "Zn by 0.66 Å", "move_over_0.5_Å": "1 Zn", "bonds_made": "1 In–O and 1 Zn–O"}, "saddle": {"its_unstable_mode_moves_most": "H", "hydrogen": [{"nearest_O_Å": 1.161, "next_O_Å": 1.35, "between_those_O_Å": 2.42, "nearest_O's_metals": "Ga at 1.93 Å (5 O), In at 2.24 Å (6 O), In at 2.51 Å (6 O)", "Bader_charge_e": 0.59}], "atoms_within_3.5_Å_of_the_moving_H_xyz": "H 0.00 0.00 0.00; O -0.32 -1.10 0.19; O 0.84 0.87 -0.59; Ga 0.73 -1.13 -1.43; O 0.43 1.13 2.13; Ga 2.01 1.20 0.95; In 0.16 -0.93 2.37; Zn -1.57 0.78 -2.10; Zn -2.43 0.52 1.24; O -2.42 1.34 -0.43; O -0.24 -0.42 -2.78; O 2.36 -0.65 1.45; Zn 0.76 2.82 -1.04; O 2.48 -1.52 -1.34; O -1.95 -0.68 2.62", "imaginary_wavenumber_cm⁻¹": 944}, "end": {"hydrogen_is": "a hydroxyl", "hydrogen": [{"nearest_O_Å": 0.972, "next_O_Å": 2.43, "between_those_O_Å": 3.37, "nearest_O's_metals": "Ga at 1.95 Å (5 O), In at 2.32 Å (6 O), In at 2.37 Å (6 O)", "Bader_charge_e": 0.57}]}, "end_over_the_start_eV": {"r²SCAN": 0.7, "HSE06": 0.76, "DD-PBE0": 0.77, "HISS": 0.87, "HSE06, relaxed": 0.75}, "barrier_eV": {"r²SCAN": 1.22, "HSE06": 1.27, "DD-PBE0": 1.29, "HISS": 1.42, "HSE06, relaxed": 1.25}, "barrier's_range_across_methods": {"eV": 0.2, "percent_of_their_mean": 15}, "zero-point_change_eV": -0.16, "rates": {"100 °C": {"prefactor_THz": 16000.0, "log10_of_the_rate_per_second": {"r²SCAN": -0.3, "HSE06": -1.0, "DD-PBE0": -1.2, "HISS": -3.0, "HSE06, relaxed": -0.7}, "range_in_decades": 2.7, "H's_rate_over_D's": 4.8}, "250 °C": {"prefactor_THz": 4100.0, "log10_of_the_rate_per_second": {"r²SCAN": 3.8, "HSE06": 3.3, "DD-PBE0": 3.2, "HISS": 1.9, "HSE06, relaxed": 3.5}, "range_in_decades": 1.9, "H's_rate_over_D's": 2.9}, "400 °C": {"prefactor_THz": 2100.0, "log10_of_the_rate_per_second": {"r²SCAN": 6.1, "HSE06": 5.8, "DD-PBE0": 5.7, "HISS": 4.7, "HSE06, relaxed": 5.9}, "range_in_decades": 1.5, "H's_rate_over_D's": 2.3}}, "notes": ["Its prefactor is unusually large, as the modes are much softer at the saddle. The harmonic rate may be too high, or another of its saddles may limit it."]}]}, {"charge": "−1", "start": {"hydrogen_is": "H on metal", "hydrogen": [{"nearest_O_Å": 2.39, "its_metals": "Zn at 1.61 Å (3 O), In at 1.85 Å (5 O)", "Bader_charge_e": -0.41}]}, "search": "22 relaxations at neighbouring places, 15 NEBs and 24 saddles", "ionising": "It can give electrons to the conduction band, as it becomes a hydroxyl. In r²SCAN the lowest such way found has its top 1.24 eV over the start. That is only an upper bound, and has no rate, since the band lies well over its true edge at this k-point.", "hops": [{"hop": "H moves among the metals", "saddles_on_the_way": 1, "H_moves_Å": [3.44], "film's_change": {"furthest_move": "O by 1.03 Å", "move_over_0.5_Å": "1 O and 1 Zn", "bonds_broken": "4 Zn–O", "bonds_made": "1 Zn–O"}, "saddle": {"its_unstable_mode_moves_most": "H", "hydrogen": [{"nearest_O_Å": 2.542, "its_metals": "Zn at 1.68 Å (3 O), In at 2.29 Å (4 O)", "Bader_charge_e": -0.45}], "atoms_within_3.5_Å_of_the_moving_H_xyz": "H 0.00 0.00 0.00; Zn 0.61 1.57 0.06; In 1.37 -0.99 -1.55; O 1.77 1.04 -1.50; In 0.71 -1.51 1.95; O 0.28 0.46 2.53; O -1.93 1.30 -1.27; O 1.94 -1.84 0.24; O -1.04 -2.46 1.43; In -1.81 1.07 2.28; O -2.88 -0.52 1.16; Zn -1.74 0.09 -2.74; O -0.25 -1.20 -3.01; O 0.10 3.37 -0.41; O 2.36 2.17 1.19; In -2.52 -2.32 -0.09", "imaginary_wavenumber_cm⁻¹": 91}, "end": {"hydrogen_is": "H on metal", "hydrogen": [{"nearest_O_Å": 2.515, "its_metals": "In at 1.88 Å (5 O), In at 2.07 Å (4 O)", "Bader_charge_e": -0.45}]}, "end_over_the_start_eV": {"r²SCAN": -0.3, "HSE06": -0.21, "DD-PBE0": -0.21, "HISS": -0.14, "HSE06, relaxed": -0.2}, "barrier_eV": {"r²SCAN": 0.5, "HSE06": 0.53, "DD-PBE0": 0.54, "HISS": 0.59, "HSE06, relaxed": 0.53}, "barrier's_range_across_methods": {"eV": 0.09, "percent_of_their_mean": 16}, "zero-point_change_eV": -0.03, "rates": {"100 °C": {"prefactor_THz": 6.5, "log10_of_the_rate_per_second": {"r²SCAN": 6.0, "HSE06": 5.6, "DD-PBE0": 5.6, "HISS": 4.8, "HSE06, relaxed": 5.6}, "range_in_decades": 1.2, "H's_rate_over_D's": 1.3}, "250 °C": {"prefactor_THz": 5.2, "log10_of_the_rate_per_second": {"r²SCAN": 7.9, "HSE06": 7.6, "DD-PBE0": 7.6, "HISS": 7.0, "HSE06, relaxed": 7.6}, "range_in_decades": 0.8, "H's_rate_over_D's": 1.2}, "400 °C": {"prefactor_THz": 4.7, "log10_of_the_rate_per_second": {"r²SCAN": 8.9, "HSE06": 8.7, "DD-PBE0": 8.7, "HISS": 8.2, "HSE06, relaxed": 8.7}, "range_in_decades": 0.6, "H's_rate_over_D's": 1.1}}}, {"hop": "from H on metal to a hydroxyl", "saddles_on_the_way": 1, "H_moves_Å": [1.43], "film's_change": {"furthest_move": "In by 0.23 Å"}, "saddle": {"its_unstable_mode_moves_most": "H", "hydrogen": [{"nearest_O_Å": 1.382, "next_O_Å": 2.77, "between_those_O_Å": 3.11, "nearest_O's_metals": "Zn at 1.98 Å (4 O), In at 2.08 Å (4 O), In at 2.21 Å (6 O)", "its_metals": "Zn at 1.83 Å (3 O), In at 2.19 Å (5 O)", "Bader_charge_e": -0.02}], "atoms_within_3.5_Å_of_the_moving_H_xyz": "H 0.00 0.00 0.00; O -0.75 0.04 -1.16; Zn 1.71 0.57 0.31; In -0.48 -0.14 2.13; In -0.29 1.98 -1.73; O -1.76 -1.81 1.12; In -2.74 -0.49 -0.34; O 1.40 2.35 -0.59; O 2.69 -0.28 -1.27; O -2.51 0.81 1.43; Zn -0.63 -1.21 -2.69; O 1.56 -0.98 2.75", "imaginary_wavenumber_cm⁻¹": 1281}, "end": {"hydrogen_is": "a hydroxyl", "hydrogen": [{"nearest_O_Å": 0.995, "next_O_Å": 2.79, "between_those_O_Å": 3.16, "nearest_O's_metals": "Zn at 2.02 Å (4 O), In at 2.13 Å (4 O), In at 2.30 Å (6 O)", "Bader_charge_e": 0.5}], "trapped_electrons": {"of_the_highest_filled_level": "Zn with 3 O has 14% (and gains 0.46 e), In with 5 O has 12% (and gains 0.47 e)", "closest_of_those_metals": "Zn–In at 2.84 Å, against 3.29 in the perfect film"}}, "end_over_the_start_eV": {"r²SCAN": 0.23, "HSE06": 0.24, "DD-PBE0": 0.27, "HISS": 0.52, "HSE06, relaxed": 0.22}, "barrier_eV": {"r²SCAN": 0.67, "HSE06": 0.73, "DD-PBE0": 0.76, "HISS": 1.0, "HSE06, relaxed": 0.74}, "barrier's_range_across_methods": {"eV": 0.33, "percent_of_their_mean": 43}, "zero-point_change_eV": -0.1, "rates": {"100 °C": {"prefactor_THz": 580.0, "log10_of_the_rate_per_second": {"HSE06": 4.9, "DD-PBE0": 4.5, "HISS": 1.3, "HSE06, relaxed": 4.8}, "range_in_decades": 3.6, "H's_rate_over_D's": 4.2}, "250 °C": {"prefactor_THz": 160.0, "log10_of_the_rate_per_second": {"HSE06": 7.1, "DD-PBE0": 6.9, "HISS": 4.6, "HSE06, relaxed": 7.1}, "range_in_decades": 2.6, "H's_rate_over_D's": 2.4}, "400 °C": {"prefactor_THz": 98.0, "log10_of_the_rate_per_second": {"HSE06": 8.5, "DD-PBE0": 8.3, "HISS": 6.5, "HSE06, relaxed": 8.5}, "range_in_decades": 2.0, "H's_rate_over_D's": 1.9}}, "notes": ["At the saddle, in r²SCAN, the highest filled level lies over the conduction edge or within 0.3 eV of it, so in a larger cell the band may take its electrons.", "At the end, in r²SCAN, the highest filled level lies over the conduction edge or within 0.3 eV of it, so in a larger cell the band may take its electrons."]}]}], "note_on_the_runs": "A run of rough relaxations has up to four, with the time of all and the steps of the longest.", "run_times": ["rough r²SCAN relaxations of a search, in our DFT code, 11 runs (163 atoms): 163 to 970 s each on 4 vCPUs (AMD EPYC, Intel Xeon).", "rough r²SCAN bands, with their saddles and descents, in our DFT code, 32 runs (163 atoms): 245 to 5,558 s each on 8 vCPUs (AMD EPYC, Intel Xeon).", "rough r²SCAN bands, with their saddles and descents, in our DFT code, 9 runs (163 atoms): 430 to 2,031 s each on 4 vCPUs (AMD EPYC, Intel Xeon).", "r²SCAN saddle search and single point, in our DFT code, 6 runs (163 atoms): 183 to 1,523 s each on 8 vCPUs (AMD EPYC, Intel Xeon).", "single points in HSE06, DD-PBE0, HISS, with the search for lower states, in our DFT code, 10 runs (163 atoms): 41 to 111 s each on one H100.", "HSE06 saddle search and single point, in our DFT code, 5 runs (163 atoms): 31 to 41 s each on one H100.", "r²SCAN relaxation and single point, in our DFT code, 5 runs (163 atoms): 164 to 1,323 s each on 8 vCPUs (AMD EPYC, Intel Xeon).", "HSE06 relaxation and single point, in our DFT code, 5 runs (163 atoms): 23 to 34 s each on one H100.", "the whole cell's rough r²SCAN force constants, by finite differences, in our DFT code, 8 runs (163 atoms): 183 to 237 s each on one H100.", "single points in r²SCAN, HSE06, DD-PBE0, HISS, with the search for lower states, in our DFT code, 2 runs (163 atoms): 46 to 50 s each on one H100."]}